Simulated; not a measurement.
{"series": "Pd at the interfaces of Ir (fcc)", "what_changes": "the other material or the faces that meet", "about": "These values are gathered from the members' own records, and the series may have further members that aren't given here. A pair of members is compared in the methods that have both. The methods disagree on it if two put it in opposite orders, each by more than any stated margin, and it's otherwise too close to tell if one is within that margin. Signs are counted likewise. A percentage is null where the mean size is within the margin. Agreement between methods doesn't show that they're right.", "quantities": [{"quantity": "segregation energy, in eV: the guest's lowest form at the interface less its lowest in the bulk, so negative where it's bound", "methods_and_checks": ["r²SCAN relaxations, from a learned potential's search, with the other methods as single points on those structures, scaled to their own lattices. They're at 0 K, with one guest in a small periodic cell. In our tests on 6 cases at interfaces, twice the area moved the lowest segregation energy by 0.04 eV on average (8% of the mean size, and at most 0.11 eV), and the change in the work of separation by 0.07 eV on average (8% of the mean size, and at most 0.18 eV). Harder searches on other potentials found a form over 0.05 eV lower, in the bulk or at the interface, in none of 20 random cases, and on the faces in 4 of 20. None of those tests had a compound wire or SiO2. Too few measurements could be compared to pass or fail our segregation energies at interfaces. Against the only one, a loosely measured enthalpy at Al's interface with Al₂O₃, r²SCAN bound the guest too weakly, by 57% of the measured size."], "members": [{"member": "coincidence interface of Ir(111) with O-terminated α-quartz SiO2(0001)", "r²SCAN": -0.92, "PBEsol": -0.88, "RPBE": -0.88}, {"member": "coincidence interface of Ir(111) with Ti-terminated TiN(111)", "r²SCAN": -0.25, "PBEsol": -0.29, "RPBE": -0.25}], "agreement": {"margin": 0.05, "all methods": {"on_each_member's_sign": {"agree": 2, "disagree": 0}, "on_each_pair's_order": {"agree": 1, "disagree": 0}}, "PBEsol against r²SCAN": {"on_each_member's_sign": {"agree": 2, "disagree": 0}, "on_each_pair's_order": {"agree": 1, "disagree": 0}, "mean_difference": 0.0, "mean_absolute_difference_as_percent_of_the_mean_size": 6.8, "mean_absolute_difference_in_changes_between_members_as_percent_of_their_mean_size": 11.9}, "RPBE against r²SCAN": {"on_each_member's_sign": {"agree": 2, "disagree": 0}, "on_each_pair's_order": {"agree": 1, "disagree": 0}, "mean_difference": 0.02, "mean_absolute_difference_as_percent_of_the_mean_size": 3.4, "mean_absolute_difference_in_changes_between_members_as_percent_of_their_mean_size": 6.0}}}, {"quantity": "change in the ideal work of separation, in eV for each guest, when the interface is parted into two free faces, with the guest on the face of the wire", "methods_and_checks": ["r²SCAN relaxations, from a learned potential's search, with the other methods as single points on those structures, scaled to their own lattices. They're at 0 K, with one guest in a small periodic cell. In our tests on 6 cases at interfaces, twice the area moved the lowest segregation energy by 0.04 eV on average (8% of the mean size, and at most 0.11 eV), and the change in the work of separation by 0.07 eV on average (8% of the mean size, and at most 0.18 eV). Harder searches on other potentials found a form over 0.05 eV lower, in the bulk or at the interface, in none of 20 random cases, and on the faces in 4 of 20. None of those tests had a compound wire or SiO2. This sort missed its lab check, of the sign of a guest's effect on adhesion. With the guest in the lowest form that counted on either face, r²SCAN (in some cases r²SCAN+rVV10) had the right sign in 12 of 13 cases where it lowers a measured adhesion, and in 6 of 11 where it raises one (3 of 11 before we found values on oxides' faces unsound, and stopped counting them). With the guest kept on the wire's face those were 9 of 13 and 9 of 11. Most of the measurements are loose, and a bare face can be far more reactive than a real one."], "members": [{"member": "coincidence interface of Ir(111) with O-terminated α-quartz SiO2(0001)", "note": "So its faces are metastable, and the value of a guest that disturbs them is unsure by up to about 3.6 eV. The bare oxygen-rich face is far more reactive than a real one, and the lowest way of pairing its oxygens wasn't searched for.", "r²SCAN": 0.38, "PBEsol": 0.36, "RPBE": 0.33}, {"member": "coincidence interface of Ir(111) with Ti-terminated TiN(111)", "note": "In r²SCAN, PBEsol and RPBE, on the faces, the cell without the guest is magnetic, and the guest can change its moments. The clean Ir parts more easily within itself, so this isn't where the joint would break, and its own atoms may also gain by staying on the other face. ", "r²SCAN": -0.31, "PBEsol": -0.25, "RPBE": -0.32}], "agreement": {"margin": 0.05, "all methods": {"on_each_member's_sign": {"agree": 2, "disagree": 0}, "on_each_pair's_order": {"agree": 1, "disagree": 0}}, "PBEsol against r²SCAN": {"on_each_member's_sign": {"agree": 2, "disagree": 0}, "on_each_pair's_order": {"agree": 1, "disagree": 0}, "mean_difference": 0.02, "mean_absolute_difference_as_percent_of_the_mean_size": 11.6, "mean_absolute_difference_in_changes_between_members_as_percent_of_their_mean_size": 11.6}, "RPBE against r²SCAN": {"on_each_member's_sign": {"agree": 2, "disagree": 0}, "on_each_pair's_order": {"agree": 1, "disagree": 0}, "mean_difference": -0.03, "mean_absolute_difference_as_percent_of_the_mean_size": 8.7, "mean_absolute_difference_in_changes_between_members_as_percent_of_their_mean_size": 5.8}}}]}